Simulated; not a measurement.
{"formula": "TlHg2UBr6", "space_group": "Fm-3m", "property": "band gap", "method": {"name": "HSE06, without phonons or spin–orbit coupling", "program": "dft", "known_error": "We have no test on such magnets, and in our tests on four magnetic dioxides of actinides HSE06 missed the measured gap by 0.3 eV on average."}, "notes": ["Whether the gap is direct is judged in the zone of the magnetic cell, which is twice as large as the crystal's primitive cell and folds its bands.", "Spin–orbit coupling, which is left out, may narrow this gap.", "In our tests on 202 insulators with thallium, it took 0.15 eV off the gap in the median, and up to 1.0.", "The remaining notes are on the crystal's structure and ground state.", "The ground state's moments on uranium are the spins alone, without the orbital moments that spin–orbit coupling brings. The real moments on uranium, and their order, may be quite different, or they may vanish.", "r²SCAN+U can choose the wrong magnetic order, or give one to a crystal that really has none."], "values": {"band_gap_eV": 1.64, "gap_type": "direct", "least_direct_gap_eV": 1.64, "band_gap_with_spin_orbit_eV": null, "sizes_of_the_largest_moments_within_atomic_spheres_μB": {"U": 1.18}}, "structure": {"cell": {"a": 11.891}, "sites": [["Tl", "4a", 0, 0, 0], ["Hg", "8c", 0.25, 0.25, 0.25], ["U", "4b", 0.5, 0.5, 0.5], ["Br", "24e", 0.2738, 0, 0]], "relaxed_in": "r²SCAN+U (U = 1 eV on uranium)", "starting_structure": "a calculated one from the Alexandria database"}, "ground_state": {"method": "r²SCAN+U", "program": "dft", "energy_above_hull_meV_per_atom": 180, "band_gap_eV": 1.04, "band_gap_with_spin_orbit_eV": 0.92, "magnetic_order": "antiferromagnetic"}, "notes_on_the_results": {"notes": ["HSE06 with spin–orbit coupling isn't set up here for magnets. The change that the coupling makes in r²SCAN+U would leave a gap of 1.52 eV, but what it does to this partly filled shell there needn't hold in HSE06."]}, "run_times": {"this_property": ["HSE06 single point with band energies, 2 runs (20 atoms, 16 k-points, bands at 2 k-points, spin-polarised): 5.2 to 5.4 min each on 32 vCPUs (Intel Xeon).", "PBEsol+U single point, 2 runs (20 atoms, 4 k-points, spin-polarised): 20 s each on 4 vCPUs (Intel Xeon).", "PBEsol+U search for the lowest filling of the orbitals (20 atoms, 4 k-points, spin-polarised, light settings): 2.1 min on 4 vCPUs (Intel Xeon).", "Together these used 5.8 vCPU-hours."]}}